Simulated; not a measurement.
{"formula": "Ag3P2O7", "space_group": "Imma", "property": "a calculation that gave no result", "of": {"calculation": "magnetocrystalline anisotropy", "settings": {"functional": "r2SCAN", "self-consistent": false}}, "method": {"name": "magnetocrystalline anisotropy, for the crystal as relaxed in r²SCAN", "program": "dft"}, "notes": ["The remaining notes are on the crystal's structure and ground state.", "r²SCAN can choose the wrong magnetic order, or give one to a crystal that really has none."], "caution": "The crystal's structure or ground state is in some doubt; see the notes after the results.", "structure": {"cell": {"a": 8.686, "b": 14.099, "c": 5.568}, "sites": [["Ag", "4c", 0.25, 0.25, 0.25], ["Ag", "8f", 0.2075, 0, 0], ["P", "8h", 0, 0.1461, 0.6132], ["O", "4e", 0, 0.25, 0.7358], ["O", "8h", 0, 0.0754, 0.8156], ["O", "16j", 0.1473, 0.139, 0.4618]], "relaxed_in": "r²SCAN", "starting_structure": "a calculated one from the Open Quantum Materials Database"}, "ground_state": {"method": "r²SCAN", "program": "dft", "energy_above_hull_meV_per_atom": 0, "magnetic_order": "antiferromagnetic"}, "notes_on_the_results": {"notes": ["The anisotropy is not settled, since second variation couldn't be solved, and self-consistent runs alone aren't made for an order of so low a symmetry. The finest k-mesh has 45 points, with a smearing of 0.05 eV.", "The remaining notes are on the crystal's structure and ground state.", "The crystal's relaxation began in space group C2/c with 24 atoms in the primitive cell, and ended within 0.03 Å of the higher symmetry of space group Imma.", "Without a U, the gap in r²SCAN of a compound with moments on an open d shell can be several times too narrow."]}, "run_times": {"this_calculation": ["r²SCAN single point with force-theorem magnetic anisotropy, stopped by an error (24 atoms, 45 k-points, spin-polarised): 65 s on 16 vCPUs (AMD EPYC).", "r²SCAN single point (24 atoms, 45 k-points, spin-polarised): 30 s on 16 vCPUs (AMD EPYC).", "pymatgen, Ewald sums of magnetic dipoles: 1 s on 4 vCPUs (AMD EPYC).", "Together these used 25 vCPU-minutes."]}}